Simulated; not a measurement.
{"material": "V on Ga₂AsP(110)", "family": "semiconductors under one contact", "design": {"semiconductor": "Ga2AsP", "face": "(110)", "contact": "V"}, "name": "V on Ga₂AsP(110)", "semiconductor": "Ga2AsP", "semiconductor_face": "(110)", "contact": "V", "contact_structure": "bcc", "contact_space_group": "Im-3m", "spin": "none, so any magnetic order is left out", "terminating_element": null, "segregated_element": null, "method": "Periodic cells of alternating semiconductor and contact, each with two interfaces and its own orientation of the contact, which takes the strain. The learned potential PET-MAD chose each cell's endings and arrangement. Our DFT code then relaxed all but the semiconductor's middle in r²SCAN (PAW, 480 eV). A barrier joins r²SCAN's Fermi level to the bulk's HSE06 band edges through the electrostatic potential in that middle, with spin–orbit coupling in the valence edge. It and the interface energy are means of the cell's two interfaces. The interface energy is against the bulk semiconductor and the strained contact, whose strain energy is the learned potential's, at the chemical potentials given, which are in the middle of any range that is left free, and against the pure element for any added atoms. That with no reservoir has each cell at the potentials that favour it least, of those that the two crystals allow with the difference between the two mixed elements held as given. A relaxation has settled once its forces are under 0.12 eV/Å and the next step promises under 0.03 eV, or once they are under 0.35 eV/Å and two steps have gained under 0.03 eV.", "check_against_measurements": {"summary": "The calculated electron barriers were compared with 84 published values, for cleanly laid metals and a few silicides on 16 semiconductors, and their difference between two semiconductors under one contact was 0.42 eV off (root mean square), or 0.38 eV without two partly finished cases. Diamond, SiC, GaN and ZnO were then set aside, as their barriers had been 0.6 to 1.2 eV off in separate checks of changing the contact, and on the other eleven it was 0.30 eV off, against 0.58 eV for predicting none, with barriers that were 0.16 eV too low on average, and nearly 0.4 eV on ZnS, ZnTe and CdTe. The difference between two contacts on one III–V crystal was worse than predicting none, and so was that between two nitrides or other such compounds on Si or Ge. On Ge, counting a later comparison, six of the seven contacts that were calculated under 0.35 eV measure 0.49 to 0.60. The ordered alloys, InAs, GaSb, AlSb, AlP, BP, BAs, BeTe, CdSe, the polar faces of CdS, compound contacts on any of these but Si and Ge, hole barriers, interface energies and the effect of changing the face are unchecked.", "properties": {"electron barrier": {"bar": "missed, with an error in a change of 0.42 eV, against a bar of 0.40 and 1.50 for predicting no change, once two partly finished cases are counted", "least_change_taken_as_resolved": "0.45 eV"}}, "failed": {"a barrier's change between two contacts on one III–V crystal": "an error in a change of 0.22 eV, against a bar of 0.40 and 0.17 for predicting no change", "a barrier's change between two nitrides or other such compounds on Si or Ge": "an error in a change of 0.36 eV, against a bar of 0.40 and 0.26 for predicting no change"}}, "notes": ["arsenic's chemical potential is against its layers as r²SCAN relaxed them, which lie much further apart than in grey arsenic", "every interface is clean and at 0 K; the search lets the outer 3 to 4 Å of each crystal mix, which for a reactive metal can take up most or all of the contact, as that may be only 11 Å thick", "the search is short and can miss the lowest arrangement, and the barriers have no image lowering or band bending", "the k-mesh is shifted to leave out the zone's centre, so states at a band's very edge aren't sampled; a negative barrier means that the Fermi level lies in the band, and its size is rough", "VASP supplied the band edges' small steps from the k-mesh to the true extrema, and the spin–orbit shift", "the two mixed elements' chemical potentials differ as the energies of formation of GaAs and GaP do, or as nearly as the contact allows", "Ga₂AsP is an ordered crystal, which stands for the alloy with equal parts"], "caution": "Some of these results are doubtful; see the notes after them.", "electron_barrier_eV": 1.03, "hole_barrier_eV": 0.78, "hse06_band_gap_eV": 1.81, "interface_energy_J_per_m2": 0.32, "interface_energy_with_no_reservoir_J_per_m2": 0.42, "values_are": "means over the cells", "cells_without_a_result": 0, "barrier_standard_error_eV": 0.07, "barrier_standard_error_is": "from the 0.14 eV by which such a contact's cells usually scatter", "chemical_potentials_against_the_elements_eV": {"Ga": -0.44, "As": -0.44, "P": -0.59, "V": 0.0}, "cells": [{"contact_face": "(211)", "contact_strains_percent": [2.8, -2.4], "area_angstrom2": 87.4, "formula": "As29Ga59P32V81", "electron_barrier_eV": 0.98, "hole_barrier_eV": 0.83, "interface_energy_J_per_m2": 0.28, "k_mesh": [4, 2, 1], "largest_force_eV_per_angstrom": 0.063, "relaxation_settled": true, "thickest_mixed_layer_angstrom": 1.8, "contact_atoms": 81, "contact_atoms_over_3.6_angstrom_from_the_semiconductors": 42, "structure_from_the_learned_potential": {"lattice_angstrom": [[3.93, 5.561, 0.0], [-11.791, 5.561, 0.0], [-4.23, 1.802, 40.854]], "species": ["V", "V", "V", "V", "V", "V", "V", "V", "V", "V", "V", "V", "V", "V", "V", "V", "P", "V", "V", "V", "V", "V", "V", "V", "P", "P", "P", "Ga", "Ga", "V", "V", "Ga", "As", "Ga", "Ga", "As", "As", "Ga", "Ga", "As", "As", "P", "P", "P", "P", "Ga", "Ga", "Ga", "Ga", "Ga", "Ga", "Ga", "Ga", "As", "As", "As", "As", "Ga", "P", "Ga", "P", "Ga", "P", "Ga", "P", "As", "Ga", "As", "Ga", "As", "Ga", "As", "Ga", "Ga", "P", "Ga", "P", "Ga", "P", "Ga", "P", "As", "Ga", "As", "Ga", "As", "Ga", "As", "Ga", "Ga", "P", "Ga", "P", "Ga", "P", "Ga", "P", "As", "Ga", "As", "Ga", "As", "Ga", "As", "Ga", "Ga", "P", "Ga", "P", "Ga", "P", "Ga", "P", "As", "As", "As", "Ga", "As", "Ga", "Ga", "Ga", "Ga", "P", "Ga", "Ga", "Ga", "P", "P", "P", "Ga", "As", "Ga", "As", "As", "Ga", "Ga", "As", "Ga", "Ga", "Ga", "V", "V", "P", "P", "P", "V", "V", "V", "V", "V", "V", "Ga", "P", "V", "V", "V", "V", "V", "V", "V", "V", "V", "V", "V", "V", "V", "V", "V", "V", "V", "V", "V", "V", "V", "V", "V", "V", "V", "V", "V", "V", "V", "V", "V", "V", "V", "V", "V", "V", "V", "V", "V", "V", "V", "V", "V", "V", "V", "V", "V", "V"], "cartesian_positions_angstrom": [[-8.724, 4.367, -17.717], [-2.652, 1.624, -17.432], [-1.213, 6.424, -17.433], [-6.218, 5.044, -17.466], [-7.177, 9.287, -17.44], [-9.569, 8.538, -17.377], [-3.759, 5.733, -17.365], [-0.207, 2.304, -17.352], [0.937, 4.802, -16.31], [-2.583, 8.281, -16.334], [-7.435, 6.944, -16.328], [-4.07, 3.419, -16.248], [-1.556, 4.101, -16.19], [-5.005, 7.629, -16.21], [3.447, 5.552, -16.154], [-9.82, 6.248, -16.125], [-7.889, 4.574, -15.566], [-0.171, 6.717, -15.056], [-6.222, 9.524, -15.096], [-2.742, 6.08, -14.988], [-5.59, 5.208, -14.933], [0.836, 2.56, -14.823], [-1.642, 1.802, -14.751], [-8.577, 8.766, -14.724], [1.857, 5.129, -14.258], [-1.684, 8.256, -14.172], [-6.489, 7.4, -14.148], [-3.175, 3.647, -13.933], [-0.7, 4.54, -13.879], [-8.504, 6.104, -13.859], [-4.094, 8.412, -13.779], [-11.285, 5.859, -13.703], [-4.228, 5.915, -12.998], [-9.702, 8.025, -12.138], [-1.686, 2.263, -12.091], [-7.877, 4.589, -11.91], [-7.8, 9.724, -11.899], [-5.779, 8.393, -11.706], [-2.029, 8.592, -11.671], [0.067, 3.93, -11.674], [-3.757, 4.034, -11.414], [-9.824, 6.98, -9.909], [-1.979, 1.319, -9.896], [-1.962, 6.994, -9.877], [-5.876, 6.987, -9.79], [-0.007, 5.573, -9.863], [-7.851, 11.151, -9.868], [-7.879, 5.682, -9.715], [-3.904, 5.7, -9.633], [-1.949, 2.7, -7.915], [-9.835, 8.302, -7.909], [-1.942, 8.292, -7.862], [-5.896, 8.314, -7.825], [-7.858, 9.73, -7.888], [-0.016, 4.166, -7.878], [-7.842, 4.161, -7.839], [-3.907, 4.154, -7.79], [-7.864, 5.621, -5.88], [-5.891, 6.95, -5.887], [-3.92, 5.62, -5.854], [-1.958, 6.95, -5.901], [0.001, 0.044, -5.903], [-9.83, 6.962, -5.925], [0.001, 5.597, -5.896], [-1.965, 1.382, -5.922], [-7.861, 4.171, -3.931], [-5.896, 8.293, -3.931], [-3.93, 4.171, -3.931], [-1.965, 8.293, -3.931], [-7.861, 9.732, -3.931], [-9.826, 8.293, -3.931], [0.0, 4.171, -3.931], [-1.965, 2.732, -3.931], [-7.861, 5.61, -1.965], [-5.896, 6.951, -1.965], [-3.93, 5.61, -1.965], [-1.965, 6.951, -1.965], [0.0, 0.049, -1.965], [-9.826, 6.951, -1.965], [0.0, 5.61, -1.965], [-1.965, 1.39, -1.965], [-7.861, 4.171, 0.0], [-5.896, 8.293, 0.0], [-3.93, 4.171, 0.0], [-1.965, 8.293, 0.0], [-7.861, 9.732, 0.0], [-9.826, 8.293, 0.0], [0.0, 4.171, 0.0], [-1.965, 2.732, 0.0], [-7.861, 5.61, 1.965], [-5.896, 6.951, 1.965], [-3.93, 5.61, 1.965], [-1.965, 6.951, 1.965], [0.0, 0.049, 1.965], [-9.826, 6.951, 1.965], [0.0, 5.61, 1.965], [-1.965, 1.39, 1.965], [-7.861, 4.171, 3.931], [-5.896, 8.293, 3.931], [-3.93, 4.171, 3.931], [-1.965, 8.293, 3.931], [-7.861, 9.732, 3.931], [-9.826, 8.293, 3.931], [0.0, 4.171, 3.931], [-1.965, 2.732, 3.931], [-7.841, 5.583, 5.936], [-5.886, 6.951, 5.897], [-3.932, 5.6, 5.895], [-1.986, 6.963, 5.924], [-0.004, 0.043, 5.887], [-9.815, 6.918, 5.841], [-0.033, 5.606, 5.891], [-1.985, 1.365, 5.883], [-0.034, 4.119, 7.827], [-7.856, 9.735, 7.859], [-3.94, 4.144, 7.866], [-9.821, 8.32, 7.718], [-7.85, 4.19, 7.996], [-5.89, 8.318, 7.831], [-1.995, 2.684, 7.848], [-1.976, 8.287, 7.922], [-3.907, 5.648, 9.766], [-9.86, 6.983, 9.632], [-7.871, 11.2, 9.819], [-0.057, 5.494, 9.817], [-7.864, 5.768, 9.912], [-2.019, 1.298, 9.793], [-5.852, 7.009, 9.803], [-1.937, 6.919, 9.895], [-9.712, 8.364, 11.466], [-3.845, 4.049, 11.662], [-5.694, 8.5, 11.67], [-0.035, 3.981, 11.805], [-7.859, 9.843, 11.833], [-2.101, 2.272, 11.959], [-2.412, 7.253, 12.258], [-7.968, 5.15, 12.393], [-5.602, 4.073, 13.411], [-0.586, 5.777, 13.435], [-9.073, 7.289, 13.524], [2.071, 5.702, 13.582], [-4.009, 8.624, 13.624], [-3.059, 4.452, 13.858], [0.291, 0.938, 13.98], [-6.248, 7.955, 14.038], [-0.756, 3.056, 14.479], [-7.755, 9.817, 14.626], [-3.147, 2.201, 14.606], [-9.336, 4.998, 14.694], [-4.373, 6.372, 14.7], [-6.92, 5.78, 14.72], [-1.856, 7.335, 14.998], [1.692, 3.815, 15.175], [-4.564, 4.153, 15.882], [-8.074, 7.678, 15.936], [2.772, 6.189, 15.939], [0.314, 5.635, 15.924], [-2.067, 4.863, 15.924], [-3.204, 9.154, 16.004], [-10.487, 6.972, 15.997], [-5.564, 8.334, 16.19], [-2.384, 2.554, 17.076], [0.047, 3.292, 17.096], [-3.411, 6.695, 17.167], [-5.878, 5.988, 17.205], [-8.379, 5.378, 17.214], [-6.86, 10.191, 17.241], [-0.885, 7.486, 17.303], [2.545, 3.926, 17.347], [-9.629, 7.163, 18.461], [-0.28, 0.934, 18.388], [-7.162, 7.845, 18.511], [-3.709, 4.411, 18.39], [1.19, 5.811, 18.439], [-6.18, 3.72, 18.434], [-1.249, 5.086, 18.375], [-4.693, 8.55, 18.506], [-6.0, 10.394, 19.704], [-8.454, 9.697, 19.733], [-7.468, 5.522, 19.721], [-0.104, 7.647, 19.683], [0.843, 3.447, 19.659], [-2.561, 6.925, 19.659], [-1.596, 2.777, 19.627], [-5.018, 6.215, 19.697], [-6.312, 8.039, 20.971], [-8.773, 7.351, 20.944], [-3.844, 8.752, 20.947], [-0.453, 5.297, 20.92], [0.556, 1.12, 20.895], [-2.876, 4.608, 20.911], [1.993, 5.982, 20.827], [-5.325, 3.901, 20.939], [-6.619, 5.721, 22.204], [-9.094, 5.027, 22.17], [-4.148, 6.412, 22.182], [-0.782, 2.978, 22.093], [-7.639, 9.847, 22.116], [-3.215, 2.299, 22.168], [1.676, 3.623, 22.153], [-1.705, 7.141, 22.171]]}, "structure_relaxed_in_r2scan": {"lattice_angstrom": [[3.93, 5.561, 0.0], [-11.791, 5.561, 0.0], [-4.31, 1.827, 40.744]], "species": ["V", "V", "V", "V", "V", "V", "V", "V", "V", "V", "V", "V", "V", "V", "V", "V", "P", "V", "V", "V", "V", "V", "V", "V", "P", "P", "P", "Ga", "Ga", "V", "V", "Ga", "As", "Ga", "Ga", "As", "As", "Ga", "Ga", "As", "As", "P", "P", "P", "P", "Ga", "Ga", "Ga", "Ga", "Ga", "Ga", "Ga", "Ga", "As", "As", "As", "As", "Ga", "P", "Ga", "P", "Ga", "P", "Ga", "P", "As", "Ga", "As", "Ga", "As", "Ga", "As", "Ga", "Ga", "P", "Ga", "P", "Ga", "P", "Ga", "P", "As", "Ga", "As", "Ga", "As", "Ga", "As", "Ga", "Ga", "P", "Ga", "P", "Ga", "P", "Ga", "P", "As", "Ga", "As", "Ga", "As", "Ga", "As", "Ga", "Ga", "P", "Ga", "P", "Ga", "P", "Ga", "P", "As", "As", "As", "Ga", "As", "Ga", "Ga", "Ga", "Ga", "P", "Ga", "Ga", "Ga", "P", "P", "P", "Ga", "As", "Ga", "As", "As", "Ga", "Ga", "As", "Ga", "Ga", "Ga", "V", "V", "P", "P", "P", "V", "V", "V", "V", "V", "V", "Ga", "P", "V", "V", "V", "V", "V", "V", "V", "V", "V", "V", "V", "V", "V", "V", "V", "V", "V", "V", "V", "V", "V", "V", "V", "V", "V", "V", "V", "V", "V", "V", "V", "V", "V", "V", "V", "V", "V", "V", "V", "V", "V", "V", "V", "V", "V", "V", "V", "V"], "cartesian_positions_angstrom": [[-8.767, 4.312, -17.722], [-2.618, 1.591, -17.428], [-1.194, 6.394, -17.47], [-6.233, 4.989, -17.472], [-7.208, 9.243, -17.461], [-9.58, 8.514, -17.37], [-3.736, 5.683, -17.38], [-0.192, 2.294, -17.336], [0.949, 4.779, -16.306], [-2.567, 8.244, -16.371], [-7.468, 6.876, -16.319], [-4.059, 3.395, -16.272], [-1.532, 4.07, -16.183], [-5.013, 7.568, -16.212], [3.438, 5.518, -16.164], [-9.856, 6.21, -16.126], [-7.9, 4.525, -15.592], [-0.122, 6.703, -15.079], [-6.24, 9.454, -15.177], [-2.737, 6.062, -15.062], [-5.625, 5.157, -14.97], [0.835, 2.53, -14.846], [-1.598, 1.794, -14.729], [-8.571, 8.712, -14.721], [1.872, 5.106, -14.235], [-1.648, 8.226, -14.195], [-6.485, 7.373, -14.131], [-3.167, 3.641, -13.954], [-0.68, 4.528, -13.88], [-8.5, 6.086, -13.92], [-4.007, 8.438, -13.752], [-11.27, 5.806, -13.72], [-4.228, 5.937, -13.071], [-9.698, 8.077, -12.127], [-1.698, 2.252, -12.074], [-7.998, 4.622, -11.919], [-7.81, 9.75, -11.847], [-5.813, 8.378, -11.724], [-2.093, 8.601, -11.7], [0.047, 3.934, -11.672], [-3.827, 4.09, -11.439], [-9.814, 7.006, -9.894], [-1.987, 1.336, -9.871], [-1.961, 7.018, -9.865], [-5.879, 6.985, -9.794], [-0.013, 5.59, -9.874], [-7.838, 11.185, -9.847], [-7.881, 5.679, -9.715], [-3.9, 5.711, -9.635], [-1.955, 2.714, -7.908], [-9.835, 8.319, -7.912], [-1.938, 8.302, -7.858], [-5.898, 8.32, -7.833], [-7.856, 9.749, -7.876], [-0.019, 4.185, -7.881], [-7.842, 4.168, -7.834], [-3.906, 4.174, -7.783], [-7.866, 5.625, -5.883], [-5.892, 6.958, -5.887], [-3.922, 5.627, -5.855], [-1.955, 6.957, -5.894], [0.002, 0.054, -5.9], [-9.828, 6.975, -5.922], [0.003, 5.601, -5.9], [-1.965, 1.391, -5.913], [-7.861, 4.171, -3.931], [-5.896, 8.293, -3.931], [-3.93, 4.171, -3.931], [-1.965, 8.293, -3.931], [-7.861, 9.732, -3.931], [-9.826, 8.293, -3.931], [0.0, 4.171, -3.931], [-1.965, 2.732, -3.931], [-7.861, 5.61, -1.965], [-5.896, 6.951, -1.965], [-3.93, 5.61, -1.965], [-1.965, 6.951, -1.965], [0.0, 0.049, -1.965], [-9.826, 6.951, -1.965], [0.0, 5.61, -1.965], [-1.965, 1.39, -1.965], [-7.861, 4.171, 0.0], [-5.896, 8.293, 0.0], [-3.93, 4.171, 0.0], [-1.965, 8.293, 0.0], [-7.861, 9.732, 0.0], [-9.826, 8.293, 0.0], [0.0, 4.171, 0.0], [-1.965, 2.732, 0.0], [-7.861, 5.61, 1.965], [-5.896, 6.951, 1.965], [-3.93, 5.61, 1.965], [-1.965, 6.951, 1.965], [0.0, 0.049, 1.965], [-9.826, 6.951, 1.965], [0.0, 5.61, 1.965], [-1.965, 1.39, 1.965], [-7.861, 4.171, 3.931], [-5.896, 8.293, 3.931], [-3.93, 4.171, 3.931], [-1.965, 8.293, 3.931], [-7.861, 9.732, 3.931], [-9.826, 8.293, 3.931], [0.0, 4.171, 3.931], [-1.965, 2.732, 3.931], [-7.836, 5.594, 5.942], [-5.876, 6.957, 5.894], [-3.922, 5.607, 5.9], [-1.975, 6.977, 5.935], [0.01, 0.052, 5.89], [-9.806, 6.938, 5.851], [-0.023, 5.618, 5.895], [-1.97, 1.378, 5.886], [-0.018, 4.146, 7.831], [-7.831, 9.75, 7.853], [-3.922, 4.16, 7.866], [-9.805, 8.342, 7.737], [-7.844, 4.214, 8.002], [-5.869, 8.319, 7.833], [-1.978, 2.7, 7.857], [-1.97, 8.309, 7.944], [-3.871, 5.639, 9.795], [-9.836, 7.035, 9.658], [-7.826, 11.228, 9.799], [-0.014, 5.527, 9.826], [-7.856, 5.795, 9.934], [-1.976, 1.316, 9.786], [-5.82, 7.004, 9.799], [-1.912, 6.939, 9.929], [-9.691, 8.39, 11.545], [-3.836, 4.004, 11.66], [-5.677, 8.493, 11.657], [-0.045, 4.033, 11.808], [-7.808, 9.866, 11.789], [-2.026, 2.296, 11.964], [-2.509, 7.312, 12.255], [-8.023, 5.161, 12.394], [-5.633, 4.093, 13.376], [-0.601, 5.696, 13.524], [-9.027, 7.282, 13.563], [2.07, 5.741, 13.678], [-4.071, 8.643, 13.656], [-3.103, 4.45, 13.89], [0.342, 0.926, 13.995], [-6.3, 7.898, 14.008], [-0.699, 3.013, 14.571], [-7.732, 9.802, 14.632], [-3.092, 2.186, 14.592], [-9.333, 5.009, 14.72], [-4.402, 6.384, 14.673], [-6.937, 5.736, 14.757], [-1.844, 7.329, 14.938], [1.711, 3.776, 15.196], [-4.561, 4.141, 15.859], [-8.058, 7.648, 15.983], [2.805, 6.188, 15.981], [0.365, 5.626, 15.961], [-2.029, 4.832, 15.929], [-3.184, 9.116, 16.013], [-10.447, 6.943, 16.048], [-5.58, 8.281, 16.168], [-2.365, 2.56, 17.102], [0.058, 3.272, 17.125], [-3.398, 6.67, 17.138], [-5.88, 5.951, 17.218], [-8.378, 5.32, 17.239], [-6.828, 10.153, 17.286], [-0.863, 7.483, 17.256], [2.568, 3.913, 17.38], [-9.629, 7.113, 18.488], [-0.278, 0.919, 18.404], [-7.176, 7.807, 18.515], [-3.703, 4.42, 18.33], [1.193, 5.818, 18.423], [-6.17, 3.718, 18.382], [-1.259, 5.097, 18.342], [-4.693, 8.512, 18.471], [-6.025, 10.356, 19.699], [-8.495, 9.653, 19.71], [-7.478, 5.484, 19.696], [-0.106, 7.685, 19.631], [0.793, 3.419, 19.625], [-2.567, 6.945, 19.562], [-1.623, 2.789, 19.551], [-5.014, 6.201, 19.662], [-6.343, 8.014, 20.903], [-8.828, 7.303, 20.936], [-3.842, 8.748, 20.881], [-0.517, 5.306, 20.84], [0.497, 1.09, 20.841], [-2.9, 4.638, 20.823], [1.918, 5.966, 20.757], [-5.323, 3.924, 20.867], [-6.639, 5.71, 22.126], [-9.133, 5.002, 22.077], [-4.187, 6.429, 22.101], [-0.855, 2.976, 22.003], [-7.726, 9.812, 22.015], [-3.279, 2.307, 22.084], [1.579, 3.593, 22.09], [-1.755, 7.165, 22.06]]}}, {"contact_face": "(100)", "contact_strains_percent": [4.2, -1.7], "area_angstrom2": 109.3, "formula": "As36Ga75P41V109", "electron_barrier_eV": 1.19, "hole_barrier_eV": 0.62, "interface_energy_J_per_m2": 0.35, "k_mesh": [4, 2, 1], "largest_force_eV_per_angstrom": 0.084, "relaxation_settled": true, "thickest_mixed_layer_angstrom": 0.8, "contact_atoms": 109, "contact_atoms_over_3.6_angstrom_from_the_semiconductors": 61, "structure_from_the_learned_potential": {"lattice_angstrom": [[-7.861, 5.561, 0.0], [-3.93, -11.122, 0.0], [3.355, -1.642, 42.967]], "species": ["V", "V", "V", "V", "V", "V", "V", "V", "V", "V", "V", "V", "V", "V", "V", "V", "V", "V", "V", "V", "V", "V", "V", "V", "V", "V", "V", "V", "V", "V", "V", "V", "V", "V", "V", "V", "P", "P", "P", "P", "P", "As", "P", "As", "Ga", "Ga", "Ga", "Ga", "Ga", "Ga", "As", "As", "Ga", "As", "As", "Ga", "Ga", "Ga", "P", "P", "P", "Ga", "Ga", "Ga", "Ga", "P", "P", "Ga", "Ga", "Ga", "Ga", "Ga", "Ga", "As", "As", "As", "As", "As", "Ga", "P", "Ga", "P", "Ga", "P", "Ga", "P", "Ga", "P", "As", "Ga", "As", "Ga", "As", "Ga", "As", "Ga", "As", "Ga", "Ga", "P", "Ga", "P", "Ga", "P", "Ga", "P", "Ga", "P", "As", "Ga", "As", "Ga", "As", "Ga", "As", "Ga", "As", "Ga", "Ga", "P", "Ga", "P", "Ga", "P", "Ga", "P", "Ga", "P", "As", "Ga", "As", "Ga", "As", "Ga", "As", "Ga", "As", "Ga", "Ga", "P", "Ga", "P", "Ga", "P", "Ga", "P", "Ga", "P", "As", "As", "As", "As", "As", "Ga", "Ga", "Ga", "Ga", "Ga", "Ga", "Ga", "P", "Ga", "Ga", "Ga", "P", "P", "P", "P", "Ga", "As", "As", "As", "Ga", "Ga", "Ga", "As", "Ga", "Ga", "Ga", "V", "As", "Ga", "Ga", "Ga", "P", "P", "P", "P", "P", "V", "V", "V", "V", "V", "V", "V", "V", "V", "V", "V", "V", "V", "V", "V", "V", "V", "V", "V", "V", "V", "V", "V", "V", "V", "V", "V", "V", "V", "V", "V", "V", "V", "V", "V", "V", "V", "V", "V", "V", "V", "V", "V", "V", "V", "V", "V", "V", "V", "V", "V", "V", "V", "V", "V", "V", "V", "V", "V", "V", "V", "V", "V", "V", "V", "V", "V", "V", "V", "V", "V", "V"], "cartesian_positions_angstrom": [[-1.772, -0.517, -18.771], [-6.66, 4.105, -18.749], [-2.758, -3.285, -18.778], [-5.726, -2.355, -18.765], [-4.75, 0.412, -18.754], [-8.662, -1.437, -18.749], [-7.672, 1.338, -18.754], [-7.642, -7.939, -18.707], [-3.735, -6.084, -18.722], [-9.618, -4.204, -18.708], [-4.706, -8.824, -18.697], [-6.664, -5.167, -18.7], [-11.577, -5.138, -17.308], [-4.709, -4.192, -17.318], [-8.614, -6.081, -17.282], [-2.768, 1.329, -17.287], [-9.645, 0.454, -17.295], [-8.619, 3.2, -17.288], [-3.762, -1.417, -17.296], [-7.678, -3.284, -17.256], [-5.698, 2.248, -17.263], [-6.737, -0.478, -17.236], [-10.626, -2.355, -17.2], [-5.667, -7.015, -17.144], [-1.799, -0.526, -15.9], [-5.708, -2.262, -15.853], [-8.739, -1.378, -15.826], [-6.579, 4.079, -15.8], [-2.709, -3.169, -15.794], [-7.654, 1.434, -15.768], [-7.723, -8.019, -15.744], [-4.822, 0.426, -15.758], [-6.6, -5.166, -15.722], [-3.657, -5.97, -15.725], [-4.754, -8.936, -15.694], [-9.663, -4.252, -15.664], [-11.646, -5.296, -14.856], [-4.652, -4.053, -14.87], [-8.563, -6.107, -14.813], [-2.822, 1.219, -14.805], [-9.548, 0.56, -14.808], [-7.65, -3.19, -14.634], [-5.786, 2.202, -14.475], [-10.705, -2.34, -14.413], [-8.663, 3.428, -14.202], [-3.73, -1.318, -14.21], [-6.742, -0.504, -14.149], [-5.62, -7.088, -14.087], [-6.539, -4.831, -12.973], [-5.765, 2.806, -11.958], [-7.746, -1.282, -11.89], [-7.897, 4.031, -11.866], [-10.203, -2.208, -11.716], [-3.937, -1.576, -11.75], [-7.818, -6.682, -11.723], [-5.965, -2.945, -11.464], [-5.481, -7.6, -11.539], [-1.943, -2.756, -11.168], [-1.916, 1.561, -9.992], [-9.874, -4.017, -9.942], [-5.826, 1.456, -9.931], [-3.864, 0.144, -9.938], [-4.066, -5.861, -9.956], [-7.877, 5.724, -9.908], [-7.745, 0.044, -9.865], [-2.031, -4.462, -9.687], [-5.874, -4.258, -9.568], [-7.946, -5.407, -9.705], [-5.886, 2.749, -7.901], [-5.902, -8.409, -7.876], [-1.984, -2.869, -7.847], [-9.835, -2.837, -7.87], [-5.835, -2.794, -7.753], [-7.875, 4.171, -7.969], [-3.882, -1.333, -7.925], [-7.829, -1.407, -7.886], [-7.874, -6.944, -7.829], [-3.94, -6.992, -7.816], [-7.861, -5.51, -5.877], [-5.902, 1.393, -5.925], [-7.853, 0.032, -5.914], [-9.827, -4.182, -5.906], [-3.928, -5.51, -5.885], [-1.967, 1.379, -5.906], [-3.925, 0.047, -5.907], [-5.883, -4.173, -5.843], [-3.935, -11.103, -5.934], [-1.958, -4.179, -5.878], [-7.861, -6.951, -3.931], [-5.896, 2.732, -3.931], [-7.861, -1.39, -3.931], [-9.826, -2.83, -3.931], [-3.93, -6.951, -3.931], [-5.896, -8.391, -3.931], [-3.93, -1.39, -3.931], [-5.896, -2.83, -3.931], [-7.861, 4.171, -3.931], [-1.965, -2.83, -3.931], [-7.861, -5.512, -1.965], [-5.896, 1.39, -1.965], [-7.861, 0.049, -1.965], [-9.826, -4.171, -1.965], [-3.93, -5.512, -1.965], [-1.965, 1.39, -1.965], [-3.93, 0.049, -1.965], [-5.896, -4.171, -1.965], [-3.93, -11.073, -1.965], [-1.965, -4.171, -1.965], [-7.861, -6.951, 0.0], [-5.896, 2.732, 0.0], [-7.861, -1.39, 0.0], [-9.826, -2.83, 0.0], [-3.93, -6.951, 0.0], [-5.896, -8.391, 0.0], [-3.93, -1.39, 0.0], [-5.896, -2.83, 0.0], [-7.861, 4.171, 0.0], [-1.965, -2.83, 0.0], [-7.861, -5.512, 1.965], [-5.896, 1.39, 1.965], [-7.861, 0.049, 1.965], [-9.826, -4.171, 1.965], [-3.93, -5.512, 1.965], [-1.965, 1.39, 1.965], [-3.93, 0.049, 1.965], [-5.896, -4.171, 1.965], [-3.93, -11.073, 1.965], [-1.965, -4.171, 1.965], [-7.861, -6.951, 3.931], [-5.896, 2.732, 3.931], [-7.861, -1.39, 3.931], [-9.826, -2.83, 3.931], [-3.93, -6.951, 3.931], [-5.896, -8.391, 3.931], [-3.93, -1.39, 3.931], [-5.896, -2.83, 3.931], [-7.861, 4.171, 3.931], [-1.965, -2.83, 3.931], [-7.879, -5.517, 5.901], [-5.885, 1.376, 5.894], [-7.858, 0.04, 5.896], [-9.839, -4.164, 5.909], [-3.947, -5.498, 5.886], [-1.956, 1.376, 5.874], [-3.929, 0.044, 5.885], [-5.926, -4.155, 5.943], [-3.916, -11.104, 5.906], [-1.962, -4.191, 5.875], [-3.928, -1.431, 7.819], [-7.82, 4.085, 7.845], [-3.946, -6.902, 7.871], [-7.868, -6.939, 7.884], [-7.918, -1.35, 7.905], [-5.892, -8.357, 7.794], [-9.854, -2.802, 7.865], [-1.976, -2.866, 7.83], [-5.939, -2.78, 7.925], [-5.842, 2.642, 7.91], [-7.79, 5.591, 9.742], [-3.977, -5.416, 9.812], [-1.91, 1.319, 9.639], [-7.878, -5.467, 9.845], [-7.943, 0.136, 9.847], [-3.706, -0.238, 9.91], [-5.797, 1.14, 9.828], [-9.835, -4.123, 9.857], [-2.053, -4.019, 9.917], [-5.945, -4.081, 9.975], [-2.436, -1.979, 11.33], [-7.894, -7.16, 11.608], [-7.841, 4.138, 11.69], [-4.148, -6.858, 11.764], [-5.904, 2.522, 11.702], [-5.962, -8.652, 11.669], [-9.994, -2.706, 11.786], [-7.968, -1.287, 11.888], [-6.016, -3.154, 12.248], [-4.252, -5.111, 13.622], [-2.124, 0.845, 13.655], [-6.2, -0.913, 13.724], [-3.363, -1.98, 13.776], [-7.271, 5.245, 13.84], [-9.093, -0.188, 13.841], [-8.313, -6.7, 13.908], [-5.385, 1.501, 14.04], [-10.22, -3.265, 14.166], [-7.338, -4.285, 14.244], [-8.264, 2.489, 14.438], [-5.374, -7.836, 14.537], [-5.357, -3.1, 14.852], [-2.403, -3.96, 15.152], [-8.176, -2.242, 15.135], [-4.276, -0.223, 15.229], [-3.296, -6.899, 15.218], [-3.439, 2.436, 15.379], [-6.306, 3.343, 15.369], [-1.439, -1.179, 15.323], [-7.196, 0.613, 15.354], [-9.256, -4.972, 15.425], [-4.24, -9.614, 15.448], [-6.253, -5.943, 15.457], [-4.29, -4.959, 16.594], [-3.355, -2.178, 16.621], [-6.251, -1.296, 16.615], [-9.23, -0.353, 16.654], [-2.38, 0.612, 16.758], [-7.246, -4.01, 16.727], [-8.24, -6.839, 16.807], [-7.269, 5.214, 16.809], [-5.32, 1.534, 16.803], [-10.178, -3.09, 16.786], [-8.296, 2.452, 16.863], [-5.267, -7.75, 16.961], [-5.276, -3.111, 18.113], [-2.392, -4.038, 18.145], [-4.317, -0.354, 18.189], [-8.232, -2.186, 18.183], [-3.28, -6.8, 18.236], [-1.405, -1.236, 18.254], [-3.355, 2.444, 18.304], [-7.271, 0.567, 18.23], [-6.266, -5.859, 18.279], [-6.287, 3.391, 18.304], [-9.216, -4.967, 18.304], [-4.29, -9.617, 18.326], [-8.271, 2.451, 19.754], [-5.31, 1.518, 19.765], [-2.358, 0.596, 19.765], [-9.226, -0.329, 19.698], [-6.271, -1.27, 19.677], [-3.346, -2.189, 19.691], [-10.188, -3.094, 19.787], [-7.243, -4.013, 19.74], [-4.303, -4.947, 19.697], [-7.265, 5.234, 19.797], [-8.233, -6.812, 19.803], [-5.274, -7.733, 19.82], [-2.368, -4.026, 21.196], [-7.268, 0.598, 21.199], [-4.32, -0.33, 21.201], [-3.31, -6.801, 21.244], [-8.232, -2.174, 21.22], [-5.289, -3.1, 21.198], [-4.297, -9.589, 21.276], [-9.211, -4.943, 21.264], [-6.263, -5.863, 21.242], [-1.385, -1.245, 21.229], [-6.28, 3.388, 21.254], [-3.33, 2.458, 21.26], [-4.311, -4.949, 22.714], [-9.226, -0.318, 22.695], [-6.286, -1.241, 22.681], [-5.279, -7.721, 22.741], [-10.19, -3.091, 22.763], [-7.249, -4.016, 22.733], [-2.341, 0.613, 22.717], [-7.257, 5.26, 22.734], [-8.226, -6.786, 22.736], [-3.348, -2.164, 22.694], [-8.261, 2.469, 22.694], [-5.293, 1.535, 22.705]]}, "structure_relaxed_in_r2scan": {"lattice_angstrom": [[-7.861, 5.561, 0.0], [-3.93, -11.122, 0.0], [3.332, -1.658, 42.839]], "species": ["V", "V", "V", "V", "V", "V", "V", "V", "V", "V", "V", "V", "V", "V", "V", "V", "V", "V", "V", "V", "V", "V", "V", "V", "V", "V", "V", "V", "V", "V", "V", "V", "V", "V", "V", "V", "P", "P", "P", "P", "P", "As", "P", "As", "Ga", "Ga", "Ga", "Ga", "Ga", "Ga", "As", "As", "Ga", "As", "As", "Ga", "Ga", "Ga", "P", "P", "P", "Ga", "Ga", "Ga", "Ga", "P", "P", "Ga", "Ga", "Ga", "Ga", "Ga", "Ga", "As", "As", "As", "As", "As", "Ga", "P", "Ga", "P", "Ga", "P", "Ga", "P", "Ga", "P", "As", "Ga", "As", "Ga", "As", "Ga", "As", "Ga", "As", "Ga", "Ga", "P", "Ga", "P", "Ga", "P", "Ga", "P", "Ga", "P", "As", "Ga", "As", "Ga", "As", "Ga", "As", "Ga", "As", "Ga", "Ga", "P", "Ga", "P", "Ga", "P", "Ga", "P", "Ga", "P", "As", "Ga", "As", "Ga", "As", "Ga", "As", "Ga", "As", "Ga", "Ga", "P", "Ga", "P", "Ga", "P", "Ga", "P", "Ga", "P", "As", "As", "As", "As", "As", "Ga", "Ga", "Ga", "Ga", "Ga", "Ga", "Ga", "P", "Ga", "Ga", "Ga", "P", "P", "P", "P", "Ga", "As", "As", "As", "Ga", "Ga", "Ga", "As", "Ga", "Ga", "Ga", "V", "As", "Ga", "Ga", "Ga", "P", "P", "P", "P", "P", "V", "V", "V", "V", "V", "V", "V", "V", "V", "V", "V", "V", "V", "V", "V", "V", "V", "V", "V", "V", "V", "V", "V", "V", "V", "V", "V", "V", "V", "V", "V", "V", "V", "V", "V", "V", "V", "V", "V", "V", "V", "V", "V", "V", "V", "V", "V", "V", "V", "V", "V", "V", "V", "V", "V", "V", "V", "V", "V", "V", "V", "V", "V", "V", "V", "V", "V", "V", "V", "V", "V", "V"], "cartesian_positions_angstrom": [[-1.78, -0.512, -18.707], [-6.646, 4.09, -18.696], [-2.765, -3.293, -18.713], [-5.728, -2.359, -18.683], [-4.756, 0.4, -18.666], [-8.657, -1.444, -18.688], [-7.677, 1.323, -18.682], [-7.625, -7.956, -18.632], [-3.718, -6.086, -18.667], [-9.602, -4.208, -18.671], [-4.698, -8.811, -18.643], [-6.65, -5.174, -18.636], [-11.566, -5.161, -17.29], [-4.703, -4.218, -17.279], [-8.6, -6.113, -17.251], [-2.763, 1.336, -17.24], [-9.633, 0.446, -17.268], [-8.632, 3.199, -17.24], [-3.773, -1.423, -17.217], [-7.673, -3.302, -17.214], [-5.688, 2.229, -17.189], [-6.724, -0.505, -17.191], [-10.604, -2.368, -17.186], [-5.651, -7.026, -17.084], [-1.805, -0.512, -15.925], [-5.696, -2.304, -15.828], [-8.716, -1.41, -15.819], [-6.566, 4.054, -15.784], [-2.708, -3.206, -15.783], [-7.64, 1.432, -15.796], [-7.696, -8.041, -15.686], [-4.792, 0.417, -15.74], [-6.601, -5.19, -15.698], [-3.618, -5.979, -15.69], [-4.727, -8.964, -15.69], [-9.65, -4.296, -15.654], [-11.64, -5.331, -14.835], [-4.647, -4.079, -14.794], [-8.54, -6.14, -14.762], [-2.798, 1.216, -14.72], [-9.48, 0.547, -14.765], [-7.652, -3.219, -14.585], [-5.805, 2.162, -14.413], [-10.702, -2.373, -14.42], [-8.673, 3.436, -14.23], [-3.694, -1.336, -14.196], [-6.708, -0.511, -14.158], [-5.557, -7.115, -14.107], [-6.488, -4.894, -12.982], [-5.767, 2.817, -11.955], [-7.708, -1.268, -11.917], [-7.921, 4.011, -11.894], [-10.047, -2.38, -11.847], [-3.935, -1.565, -11.768], [-7.799, -6.694, -11.701], [-5.944, -2.971, -11.524], [-5.396, -7.555, -11.55], [-1.958, -2.761, -11.15], [-1.916, 1.585, -10.024], [-9.881, -4.02, -9.93], [-5.84, 1.462, -9.94], [-3.867, 0.164, -9.965], [-4.186, -5.824, -9.936], [-7.894, 5.729, -9.943], [-7.766, 0.056, -9.879], [-2.076, -4.492, -9.708], [-5.924, -4.195, -9.558], [-7.956, -5.4, -9.7], [-5.899, 2.753, -7.91], [-5.908, -8.421, -7.884], [-2.004, -2.879, -7.868], [-9.853, -2.805, -7.869], [-5.86, -2.764, -7.739], [-7.892, 4.175, -7.991], [-3.894, -1.321, -7.943], [-7.847, -1.382, -7.886], [-7.879, -6.946, -7.826], [-3.967, -6.975, -7.804], [-7.868, -5.506, -5.88], [-5.907, 1.397, -5.928], [-7.864, 0.047, -5.911], [-9.835, -4.177, -5.914], [-3.94, -5.502, -5.881], [-1.973, 1.379, -5.905], [-3.928, 0.048, -5.914], [-5.894, -4.165, -5.843], [-3.942, -11.104, -5.945], [-1.971, -4.17, -5.883], [-7.861, -6.951, -3.931], [-5.896, 2.732, -3.931], [-7.861, -1.39, -3.931], [-9.826, -2.83, -3.931], [-3.93, -6.951, -3.931], [-5.896, -8.391, -3.931], [-3.93, -1.39, -3.931], [-5.896, -2.83, -3.931], [-7.861, 4.171, -3.931], [-1.965, -2.83, -3.931], [-7.861, -5.512, -1.965], [-5.896, 1.39, -1.965], [-7.861, 0.049, -1.965], [-9.826, -4.171, -1.965], [-3.93, -5.512, -1.965], [-1.965, 1.39, -1.965], [-3.93, 0.049, -1.965], [-5.896, -4.171, -1.965], [-3.93, -11.073, -1.965], [-1.965, -4.171, -1.965], [-7.861, -6.951, 0.0], [-5.896, 2.732, 0.0], [-7.861, -1.39, 0.0], [-9.826, -2.83, 0.0], [-3.93, -6.951, 0.0], [-5.896, -8.391, 0.0], [-3.93, -1.39, 0.0], [-5.896, -2.83, 0.0], [-7.861, 4.171, 0.0], [-1.965, -2.83, 0.0], [-7.861, -5.512, 1.965], [-5.896, 1.39, 1.965], [-7.861, 0.049, 1.965], [-9.826, -4.171, 1.965], [-3.93, -5.512, 1.965], [-1.965, 1.39, 1.965], [-3.93, 0.049, 1.965], [-5.896, -4.171, 1.965], [-3.93, -11.073, 1.965], [-1.965, -4.171, 1.965], [-7.861, -6.951, 3.931], [-5.896, 2.732, 3.931], [-7.861, -1.39, 3.931], [-9.826, -2.83, 3.931], [-3.93, -6.951, 3.931], [-5.896, -8.391, 3.931], [-3.93, -1.39, 3.931], [-5.896, -2.83, 3.931], [-7.861, 4.171, 3.931], [-1.965, -2.83, 3.931], [-7.874, -5.517, 5.909], [-5.884, 1.379, 5.89], [-7.857, 0.042, 5.9], [-9.836, -4.165, 5.91], [-3.945, -5.494, 5.887], [-1.956, 1.38, 5.874], [-3.928, 0.048, 5.886], [-5.922, -4.151, 5.942], [-3.916, -11.099, 5.908], [-1.96, -4.188, 5.875], [-3.928, -1.426, 7.812], [-7.821, 4.09, 7.845], [-3.944, -6.911, 7.855], [-7.868, -6.938, 7.894], [-7.918, -1.344, 7.908], [-5.894, -8.367, 7.807], [-9.848, -2.807, 7.872], [-1.977, -2.868, 7.836], [-5.941, -2.775, 7.927], [-5.844, 2.644, 7.906], [-7.789, 5.581, 9.761], [-3.983, -5.443, 9.804], [-1.906, 1.319, 9.654], [-7.883, -5.48, 9.876], [-7.947, 0.137, 9.871], [-3.711, -0.228, 9.915], [-5.797, 1.137, 9.811], [-9.835, -4.125, 9.871], [-2.061, -4.02, 9.921], [-5.943, -4.092, 9.968], [-2.442, -1.983, 11.352], [-7.886, -7.166, 11.64], [-7.839, 4.138, 11.729], [-4.16, -6.871, 11.759], [-5.904, 2.512, 11.688], [-5.972, -8.699, 11.712], [-9.994, -2.697, 11.806], [-7.958, -1.277, 11.899], [-5.871, -3.221, 12.237], [-4.194, -5.128, 13.608], [-2.092, 0.844, 13.699], [-6.213, -0.946, 13.711], [-3.33, -1.97, 13.772], [-7.275, 5.268, 13.856], [-9.129, -0.181, 13.853], [-8.361, -6.684, 13.926], [-5.357, 1.514, 14.014], [-10.213, -3.191, 14.19], [-7.339, -4.236, 14.275], [-8.252, 2.47, 14.45], [-5.362, -7.801, 14.555], [-5.349, -3.077, 14.82], [-2.397, -3.936, 15.202], [-8.186, -2.208, 15.203], [-4.261, -0.211, 15.226], [-3.3, -6.871, 15.328], [-3.438, 2.454, 15.402], [-6.309, 3.321, 15.419], [-1.412, -1.201, 15.383], [-7.171, 0.59, 15.384], [-9.27, -4.946, 15.468], [-4.232, -9.587, 15.498], [-6.255, -5.924, 15.464], [-4.292, -4.935, 16.62], [-3.337, -2.158, 16.627], [-6.238, -1.302, 16.638], [-9.218, -0.326, 16.677], [-2.365, 0.625, 16.755], [-7.233, -4.006, 16.756], [-8.246, -6.826, 16.836], [-7.257, 5.222, 16.824], [-5.312, 1.533, 16.797], [-10.165, -3.097, 16.822], [-8.292, 2.453, 16.893], [-5.275, -7.724, 16.976], [-5.264, -3.082, 18.093], [-2.385, -4.034, 18.145], [-4.302, -0.352, 18.137], [-8.23, -2.189, 18.171], [-3.27, -6.785, 18.238], [-1.402, -1.215, 18.218], [-3.348, 2.444, 18.29], [-7.276, 0.573, 18.202], [-6.244, -5.855, 18.263], [-6.285, 3.405, 18.294], [-9.228, -4.958, 18.296], [-4.285, -9.6, 18.327], [-8.278, 2.459, 19.738], [-5.309, 1.522, 19.738], [-2.358, 0.582, 19.748], [-9.224, -0.334, 19.684], [-6.272, -1.26, 19.617], [-3.362, -2.181, 19.654], [-10.166, -3.098, 19.771], [-7.234, -4.019, 19.703], [-4.295, -4.924, 19.679], [-7.27, 5.25, 19.788], [-8.25, -6.814, 19.806], [-5.271, -7.727, 19.814], [-2.395, -4.029, 21.158], [-7.278, 0.581, 21.143], [-4.336, -0.349, 21.15], [-3.301, -6.811, 21.205], [-8.225, -2.183, 21.165], [-5.3, -3.095, 21.154], [-4.295, -9.594, 21.245], [-9.215, -4.93, 21.235], [-6.266, -5.853, 21.205], [-1.408, -1.242, 21.197], [-6.295, 3.391, 21.229], [-3.338, 2.444, 21.232], [-4.324, -4.959, 22.658], [-9.24, -0.338, 22.656], [-6.302, -1.244, 22.615], [-5.271, -7.733, 22.708], [-10.185, -3.103, 22.723], [-7.261, -4.017, 22.675], [-2.366, 0.583, 22.668], [-7.278, 5.264, 22.684], [-8.238, -6.796, 22.673], [-3.374, -2.178, 22.633], [-8.284, 2.461, 22.624], [-5.318, 1.516, 22.634]]}}, {"contact_face": "(110)", "contact_strains_percent": [6.5, -6.8], "area_angstrom2": 43.7, "formula": "As16Ga30P17V47", "electron_barrier_eV": 0.91, "hole_barrier_eV": 0.9, "interface_energy_J_per_m2": 0.22, "rough_electron_barriers_at_the_semiconductors_upper_and_lower_faces_from_the_field_in_its_middle_eV": [0.99, 0.83], "k_mesh": [4, 4, 1], "largest_force_eV_per_angstrom": 0.043, "relaxation_settled": true, "thickest_mixed_layer_angstrom": 1.5, "contact_atoms": 47, "contact_atoms_over_3.6_angstrom_from_the_semiconductors": 26, "structure_from_the_learned_potential": {"lattice_angstrom": [[3.93, 5.561, 0.0], [-3.93, 5.561, 0.0], [-1.908, 1.756, 44.425]], "species": ["V", "V", "V", "V", "V", "V", "V", "P", "V", "V", "V", "V", "V", "V", "As", "P", "Ga", "As", "Ga", "Ga", "As", "Ga", "As", "P", "P", "Ga", "Ga", "Ga", "Ga", "As", "As", "Ga", "P", "Ga", "P", "As", "Ga", "As", "Ga", "Ga", "P", "Ga", "P", "As", "Ga", "As", "Ga", "Ga", "P", "Ga", "P", "As", "Ga", "As", "Ga", "Ga", "P", "Ga", "P", "As", "As", "Ga", "Ga", "Ga", "Ga", "P", "P", "Ga", "As", "As", "Ga", "Ga", "Ga", "P", "V", "V", "V", "V", "P", "V", "V", "P", "V", "V", "V", "V", "V", "V", "V", "V", "V", "V", "V", "V", "V", "V", "V", "V", "V", "V", "V", "V", "V", "V", "V", "V", "V", "V", "V", "V"], "cartesian_positions_angstrom": [[0.533, 3.111, -18.379], [-1.831, 4.638, -18.251], [-0.156, 0.711, -18.218], [1.502, 7.808, -18.174], [0.995, 5.505, -18.175], [-1.288, 7.049, -18.142], [-0.689, 9.437, -18.07], [-0.749, 2.668, -16.497], [-0.415, 5.016, -16.27], [-2.935, 6.545, -16.077], [0.891, 9.564, -16.048], [1.681, 3.468, -15.955], [2.33, 6.005, -15.954], [-0.18, 7.414, -15.725], [-1.776, 5.321, -14.219], [-2.002, 7.645, -14.039], [-0.518, 10.182, -14.078], [1.612, 7.476, -14.021], [0.754, 5.045, -13.981], [1.98, 8.408, -11.774], [0.115, 4.175, -11.752], [-1.96, 8.214, -11.679], [-0.068, 9.724, -11.73], [1.972, 7.009, -9.844], [-1.958, 6.859, -9.788], [0.054, 5.618, -9.809], [-0.045, 11.196, -9.796], [-1.958, 8.271, -7.851], [1.972, 8.326, -7.856], [-0.014, 9.729, -7.862], [0.027, 4.168, -7.861], [-0.006, 0.046, -5.889], [-1.963, 6.936, -5.894], [0.01, 5.607, -5.888], [1.967, 6.959, -5.907], [0.0, 9.732, -3.931], [-1.965, 8.293, -3.931], [0.0, 4.171, -3.931], [1.965, 8.293, -3.931], [0.0, 0.049, -1.965], [-1.965, 6.951, -1.965], [0.0, 5.61, -1.965], [1.965, 6.951, -1.965], [0.0, 9.732, 0.0], [-1.965, 8.293, 0.0], [0.0, 4.171, 0.0], [1.965, 8.293, 0.0], [0.0, 0.049, 1.965], [-1.965, 6.951, 1.965], [0.0, 5.61, 1.965], [1.965, 6.951, 1.965], [0.0, 9.732, 3.931], [-1.965, 8.293, 3.931], [0.0, 4.171, 3.931], [1.965, 8.293, 3.931], [0.003, 0.026, 5.902], [-1.985, 6.963, 5.938], [-0.012, 5.625, 5.873], [1.974, 6.935, 5.875], [0.005, 9.657, 7.856], [-0.013, 4.224, 7.846], [2.014, 8.285, 7.814], [-2.021, 8.293, 7.942], [-0.034, 5.74, 9.748], [0.021, 11.08, 9.808], [2.032, 6.906, 9.743], [-2.05, 6.985, 9.98], [-1.722, 2.762, 11.587], [0.062, 4.404, 11.704], [-0.006, 9.381, 11.716], [-2.192, 8.118, 12.214], [-3.562, 5.324, 13.524], [-0.974, 5.639, 13.519], [-0.707, 1.875, 13.574], [-0.498, 8.575, 14.33], [-2.474, 7.308, 14.81], [2.827, 6.157, 15.526], [-0.528, 3.189, 15.54], [1.824, 4.008, 15.684], [-2.429, 4.781, 15.731], [0.136, 5.729, 15.678], [1.089, 7.889, 15.811], [-0.928, 7.373, 17.345], [-0.238, 9.708, 17.483], [0.314, 0.967, 17.594], [1.469, 5.762, 17.699], [0.815, 3.353, 17.711], [-1.321, 5.015, 17.806], [2.062, 8.194, 17.851], [-2.844, 4.518, 19.818], [-2.262, 6.9, 19.755], [2.27, 3.709, 19.703], [2.802, 6.095, 19.787], [-0.551, 2.924, 19.87], [0.014, 5.316, 19.819], [0.511, 7.694, 19.739], [-1.434, 4.891, 21.932], [-0.866, 7.275, 21.918], [-0.325, 9.652, 21.924], [0.249, 0.904, 21.942], [0.834, 3.287, 21.927], [1.381, 5.681, 21.943], [1.919, 8.067, 21.953], [-0.004, 5.27, 24.059], [0.5, 7.668, 24.137], [-2.866, 4.47, 24.042], [-2.297, 6.848, 24.065], [2.18, 3.671, 24.1], [2.758, 6.042, 24.126], [-0.604, 2.873, 24.07]]}, "structure_relaxed_in_r2scan": {"lattice_angstrom": [[3.93, 5.561, 0.0], [-3.93, 5.561, 0.0], [-1.866, 1.81, 44.321]], "species": ["V", "V", "V", "V", "V", "V", "V", "P", "V", "V", "V", "V", "V", "V", "As", "P", "Ga", "As", "Ga", "Ga", "As", "Ga", "As", "P", "P", "Ga", "Ga", "Ga", "Ga", "As", "As", "Ga", "P", "Ga", "P", "As", "Ga", "As", "Ga", "Ga", "P", "Ga", "P", "As", "Ga", "As", "Ga", "Ga", "P", "Ga", "P", "As", "Ga", "As", "Ga", "Ga", "P", "Ga", "P", "As", "As", "Ga", "Ga", "Ga", "Ga", "P", "P", "Ga", "As", "As", "Ga", "Ga", "Ga", "P", "V", "V", "V", "V", "P", "V", "V", "P", "V", "V", "V", "V", "V", "V", "V", "V", "V", "V", "V", "V", "V", "V", "V", "V", "V", "V", "V", "V", "V", "V", "V", "V", "V", "V", "V", "V"], "cartesian_positions_angstrom": [[0.529, 3.111, -18.376], [-1.846, 4.609, -18.196], [-0.164, 0.672, -18.176], [1.482, 7.754, -18.19], [0.98, 5.477, -18.17], [-1.277, 7.035, -18.114], [-0.726, 9.39, -18.06], [-0.776, 2.677, -16.494], [-0.406, 5.037, -16.244], [-2.932, 6.569, -16.035], [0.895, 9.575, -16.062], [1.678, 3.495, -15.92], [2.323, 5.979, -16.016], [-0.166, 7.414, -15.714], [-1.771, 5.293, -14.192], [-1.981, 7.658, -14.031], [-0.519, 10.333, -14.086], [1.59, 7.421, -13.986], [0.747, 5.025, -13.962], [1.969, 8.408, -11.769], [0.11, 4.163, -11.745], [-1.943, 8.223, -11.672], [-0.064, 9.755, -11.76], [1.967, 7.015, -9.828], [-1.947, 6.871, -9.778], [0.056, 5.612, -9.813], [-0.039, 11.21, -9.819], [-1.956, 8.27, -7.85], [1.969, 8.322, -7.854], [-0.014, 9.741, -7.878], [0.026, 4.171, -7.859], [-0.005, 0.043, -5.899], [-1.962, 6.942, -5.887], [0.01, 5.605, -5.893], [1.966, 6.965, -5.9], [0.0, 9.732, -3.931], [-1.965, 8.293, -3.931], [0.0, 4.171, -3.931], [1.965, 8.293, -3.931], [0.0, 0.049, -1.965], [-1.965, 6.951, -1.965], [0.0, 5.61, -1.965], [1.965, 6.951, -1.965], [0.0, 9.732, 0.0], [-1.965, 8.293, 0.0], [0.0, 4.171, 0.0], [1.965, 8.293, 0.0], [0.0, 0.049, 1.965], [-1.965, 6.951, 1.965], [0.0, 5.61, 1.965], [1.965, 6.951, 1.965], [0.0, 9.732, 3.931], [-1.965, 8.293, 3.931], [0.0, 4.171, 3.931], [1.965, 8.293, 3.931], [0.016, 0.033, 5.906], [-1.97, 6.976, 5.934], [-0.0, 5.63, 5.878], [1.985, 6.946, 5.87], [0.024, 9.681, 7.863], [0.004, 4.242, 7.852], [2.029, 8.297, 7.808], [-1.999, 8.309, 7.943], [-0.023, 5.748, 9.769], [0.05, 11.11, 9.818], [2.047, 6.917, 9.723], [-2.026, 7.019, 9.969], [-1.701, 2.774, 11.578], [0.078, 4.419, 11.732], [0.025, 9.404, 11.701], [-2.138, 8.146, 12.212], [-3.582, 5.35, 13.509], [-1.005, 5.601, 13.564], [-0.774, 1.857, 13.596], [-0.509, 8.626, 14.385], [-2.497, 7.349, 14.773], [2.824, 6.123, 15.545], [-0.555, 3.167, 15.555], [1.729, 4.04, 15.612], [-2.478, 4.77, 15.755], [0.074, 5.735, 15.753], [1.055, 7.888, 15.843], [-0.927, 7.306, 17.418], [-0.286, 9.645, 17.453], [0.331, 0.962, 17.576], [1.459, 5.726, 17.71], [0.791, 3.35, 17.694], [-1.351, 4.967, 17.843], [2.067, 8.134, 17.873], [-2.836, 4.461, 19.828], [-2.291, 6.904, 19.741], [2.263, 3.674, 19.701], [2.784, 6.035, 19.747], [-0.557, 2.889, 19.874], [-0.003, 5.328, 19.807], [0.522, 7.664, 19.769], [-1.439, 4.884, 21.913], [-0.874, 7.283, 21.877], [-0.295, 9.622, 21.894], [0.235, 0.88, 21.899], [0.817, 3.278, 21.893], [1.376, 5.675, 21.901], [1.932, 8.038, 21.936], [0.012, 5.291, 23.966], [0.522, 7.666, 24.078], [-2.844, 4.466, 23.985], [-2.298, 6.881, 24.01], [2.189, 3.674, 24.014], [2.776, 6.022, 24.099], [-0.61, 2.9, 24.052]]}}, {"contact_face": "(211)", "contact_strains_percent": [3.1, -2.7], "area_angstrom2": 109.3, "formula": "As35Ga75P40V96", "electron_barrier_eV": 1.05, "hole_barrier_eV": 0.76, "interface_energy_J_per_m2": 0.45, "k_mesh": [4, 2, 1], "largest_force_eV_per_angstrom": 0.076, "relaxation_settled": true, "thickest_mixed_layer_angstrom": 1.5, "contact_atoms": 96, "contact_atoms_over_3.6_angstrom_from_the_semiconductors": 46, "structure_from_the_learned_potential": {"lattice_angstrom": [[-7.861, 5.561, 0.0], [-3.93, -11.122, 0.0], [0.188, 0.737, 40.443]], "species": ["V", "V", "V", "V", "V", "V", "V", "V", "V", "V", "V", "V", "V", "V", "V", "V", "V", "V", "V", "V", "P", "P", "P", "Ga", "V", "V", "V", "V", "V", "V", "P", "V", "P", "As", "As", "Ga", "Ga", "Ga", "As", "Ga", "Ga", "Ga", "As", "As", "Ga", "Ga", "Ga", "P", "P", "Ga", "P", "P", "Ga", "P", "Ga", "Ga", "Ga", "Ga", "Ga", "Ga", "Ga", "Ga", "As", "As", "As", "As", "As", "Ga", "P", "Ga", "P", "Ga", "P", "Ga", "P", "Ga", "P", "As", "Ga", "As", "Ga", "As", "Ga", "As", "Ga", "As", "Ga", "Ga", "P", "Ga", "P", "Ga", "P", "Ga", "P", "Ga", "P", "As", "Ga", "As", "Ga", "As", "Ga", "As", "Ga", "As", "Ga", "Ga", "P", "Ga", "P", "Ga", "P", "Ga", "P", "Ga", "P", "As", "Ga", "As", "Ga", "As", "Ga", "As", "Ga", "As", "Ga", "Ga", "P", "Ga", "P", "Ga", "P", "Ga", "P", "Ga", "P", "As", "As", "As", "As", "As", "Ga", "Ga", "Ga", "Ga", "Ga", "Ga", "Ga", "Ga", "Ga", "P", "P", "P", "P", "Ga", "P", "As", "As", "Ga", "As", "Ga", "Ga", "As", "Ga", "Ga", "As", "Ga", "Ga", "Ga", "Ga", "P", "P", "P", "P", "P", "V", "V", "V", "V", "V", "V", "V", "V", "V", "V", "V", "V", "Ga", "V", "V", "V", "V", "V", "V", "V", "V", "V", "V", "V", "V", "V", "V", "V", "V", "V", "V", "V", "V", "V", "V", "V", "V", "V", "V", "V", "V", "V", "V", "V", "V", "V", "V", "V", "V", "V", "V", "V", "V", "V", "V", "V", "V", "V", "V", "V", "V", "V", "V", "V", "V", "V", "V", "V", "V", "V"], "cartesian_positions_angstrom": [[-10.876, -5.472, -17.241], [-5.309, 1.722, -17.24], [-6.044, -3.311, -17.163], [-4.552, -7.179, -17.027], [-8.436, -4.376, -17.052], [-3.638, -2.147, -16.984], [-6.845, -8.258, -17.029], [-7.595, 0.576, -16.919], [-9.912, -0.568, -16.872], [-1.376, -1.012, -16.924], [-8.387, -6.606, -16.124], [-6.785, 3.367, -15.888], [-3.624, -4.506, -15.768], [-5.183, -0.559, -15.772], [-9.128, 2.15, -15.73], [-9.86, -2.904, -15.706], [-6.016, -5.55, -15.732], [-7.442, -1.829, -15.674], [-2.895, 0.62, -15.689], [-4.46, -9.408, -15.676], [-5.117, -2.814, -15.1], [-4.572, 2.353, -15.148], [-10.108, -5.231, -15.039], [-3.742, -6.922, -14.602], [-8.926, -0.245, -14.508], [-0.49, -0.574, -14.566], [-6.525, 1.053, -14.466], [-2.896, -1.929, -14.446], [-6.459, -7.678, -14.458], [-7.838, -4.906, -14.248], [-2.59, -4.215, -13.718], [-5.648, 3.967, -13.706], [-1.762, 1.214, -13.633], [-8.692, -2.669, -13.535], [-8.032, 2.762, -13.538], [-4.208, 0.191, -13.402], [-5.176, -4.942, -13.315], [-6.74, -1.026, -13.019], [-7.678, -6.623, -12.233], [-5.653, 2.071, -12.032], [-7.25, 4.796, -11.994], [-5.663, -2.947, -11.808], [-3.89, -6.859, -11.887], [-3.591, -1.568, -11.753], [-5.793, -8.372, -11.725], [-1.355, -2.425, -11.214], [-9.404, -2.032, -11.234], [-9.77, -4.043, -9.879], [-6.007, 1.168, -9.897], [-7.829, -5.439, -9.948], [-2.043, 1.43, -9.796], [-5.896, -4.095, -9.754], [-8.052, -0.251, -9.937], [-1.902, -4.175, -9.72], [-3.941, -0.024, -9.841], [-3.94, -5.418, -9.848], [-0.045, 0.142, -9.824], [-5.92, 2.677, -7.974], [-9.784, -2.85, -7.816], [-5.897, -8.332, -7.848], [-1.937, -2.826, -7.787], [-5.896, -2.823, -7.772], [-7.896, -6.955, -7.997], [-7.84, 4.201, -7.891], [-3.893, -6.942, -7.907], [-3.913, -1.409, -7.836], [-7.847, -1.398, -7.8], [-7.881, -5.555, -5.939], [-5.888, 1.413, -5.931], [-7.844, 0.067, -5.874], [-9.826, -4.19, -5.878], [-3.924, -5.533, -5.906], [-1.961, 1.404, -5.908], [-3.927, 0.06, -5.893], [-5.901, -4.214, -5.871], [-3.924, -11.075, -5.89], [-1.959, -4.181, -5.862], [-7.861, -6.951, -3.931], [-5.896, 2.732, -3.931], [-7.861, -1.39, -3.931], [-9.826, -2.83, -3.931], [-3.93, -6.951, -3.931], [-5.896, -8.391, -3.931], [-3.93, -1.39, -3.931], [-5.896, -2.83, -3.931], [-7.861, 4.171, -3.931], [-1.965, -2.83, -3.931], [-7.861, -5.512, -1.965], [-5.896, 1.39, -1.965], [-7.861, 0.049, -1.965], [-9.826, -4.171, -1.965], [-3.93, -5.512, -1.965], [-1.965, 1.39, -1.965], [-3.93, 0.049, -1.965], [-5.896, -4.171, -1.965], [-3.93, -11.073, -1.965], [-1.965, -4.171, -1.965], [-7.861, -6.951, 0.0], [-5.896, 2.732, 0.0], [-7.861, -1.39, 0.0], [-9.826, -2.83, 0.0], [-3.93, -6.951, 0.0], [-5.896, -8.391, 0.0], [-3.93, -1.39, 0.0], [-5.896, -2.83, 0.0], [-7.861, 4.171, 0.0], [-1.965, -2.83, 0.0], [-7.861, -5.512, 1.965], [-5.896, 1.39, 1.965], [-7.861, 0.049, 1.965], [-9.826, -4.171, 1.965], [-3.93, -5.512, 1.965], [-1.965, 1.39, 1.965], [-3.93, 0.049, 1.965], [-5.896, -4.171, 1.965], [-3.93, -11.073, 1.965], [-1.965, -4.171, 1.965], [-7.861, -6.951, 3.931], [-5.896, 2.732, 3.931], [-7.861, -1.39, 3.931], [-9.826, -2.83, 3.931], [-3.93, -6.951, 3.931], [-5.896, -8.391, 3.931], [-3.93, -1.39, 3.931], [-5.896, -2.83, 3.931], [-7.861, 4.171, 3.931], [-1.965, -2.83, 3.931], [-7.868, -5.538, 5.922], [-5.905, 1.394, 5.899], [-7.859, 0.042, 5.894], [-9.822, -4.178, 5.895], [-3.928, -5.529, 5.893], [-1.974, 1.396, 5.916], [-3.94, 0.055, 5.874], [-5.902, -4.2, 5.88], [-3.938, -11.068, 5.887], [-1.968, -4.178, 5.892], [-3.971, -1.411, 7.813], [-3.922, -6.966, 7.865], [-7.872, 4.18, 7.859], [-7.832, -1.39, 7.874], [-7.877, -6.965, 7.926], [-5.902, 2.74, 7.859], [-1.986, -2.807, 7.832], [-9.801, -2.823, 7.846], [-5.908, -2.881, 7.839], [-5.913, -8.385, 7.902], [-3.965, 0.06, 9.732], [-7.899, 5.709, 9.758], [-7.874, 0.126, 9.785], [-3.884, -5.525, 9.838], [-5.932, -4.296, 9.776], [-9.787, -4.206, 9.785], [-1.948, -4.145, 9.79], [-5.879, 1.446, 9.864], [-7.876, -5.613, 9.97], [-2.052, 1.382, 9.873], [-3.924, -1.648, 11.467], [-4.02, -7.312, 11.524], [-6.065, -2.764, 11.512], [-7.777, 4.298, 11.723], [-5.747, 2.969, 11.714], [-9.699, -2.851, 11.702], [-7.912, -1.202, 11.814], [-1.805, -2.898, 11.82], [-6.044, -8.77, 12.1], [-7.69, -6.776, 12.168], [-11.596, -5.072, 13.504], [-5.062, -6.5, 13.532], [-8.356, 1.164, 13.581], [-4.316, -1.572, 13.802], [-9.284, -4.178, 13.784], [-5.935, 2.121, 13.965], [-6.647, -2.882, 13.949], [-2.817, -5.55, 14.1], [-2.132, -0.598, 14.198], [-8.4, -1.23, 14.519], [-6.986, -5.163, 14.523], [-10.803, -2.377, 14.56], [-9.216, -6.415, 14.612], [-5.316, -9.097, 14.665], [-7.698, 3.732, 14.725], [-2.191, -2.928, 14.815], [-3.741, 1.027, 14.815], [-4.512, -4.065, 14.792], [-6.138, -0.12, 14.83], [-8.357, -3.53, 15.856], [-10.7, -4.655, 15.888], [-6.846, -7.459, 15.98], [-4.429, -6.343, 15.954], [-7.568, 1.486, 16.008], [-3.617, -1.298, 16.16], [-5.972, -2.424, 16.102], [-5.277, 2.573, 16.154], [-1.226, -0.168, 16.195], [-2.008, -5.206, 16.179], [-4.441, -8.612, 17.092], [-9.926, -2.023, 17.123], [-6.028, -4.806, 17.158], [-8.417, -5.816, 17.128], [-6.768, 4.148, 17.181], [-7.559, -0.887, 17.199], [-5.218, 0.236, 17.258], [-1.255, -2.574, 17.272], [-3.66, -3.684, 17.269], [-2.872, 1.349, 17.242], [-4.377, 2.953, 18.462], [-0.452, 0.171, 18.483], [-6.753, 1.792, 18.501], [-2.808, -0.99, 18.55], [-9.105, 0.659, 18.522], [-7.558, -3.217, 18.414], [-5.188, -2.11, 18.505], [-3.622, -6.015, 18.455], [-9.909, -4.28, 18.37], [-5.957, -7.066, 18.481], [-4.368, 0.579, 19.717], [-8.315, 3.344, 19.732], [-6.74, -0.562, 19.734], [-2.791, -3.35, 19.753], [-9.098, -1.661, 19.686], [-7.518, -5.519, 19.621], [-5.153, -4.449, 19.702], [-3.593, -8.301, 19.656], [-9.886, -6.641, 19.646], [-5.954, -9.406, 19.693], [-4.318, -1.778, 20.966], [-8.281, 0.982, 21.006], [-6.711, -2.878, 20.9], [-2.754, -5.69, 21.003], [-9.093, -3.956, 20.863], [-7.487, -7.87, 20.887], [-5.119, -6.757, 20.932], [-11.478, -5.064, 20.871], [-5.956, 2.099, 20.896], [-1.99, -0.641, 20.988], [-4.27, -4.135, 22.201], [-8.247, -1.359, 22.258], [-6.695, -5.185, 22.121], [-10.633, -2.404, 22.209], [-9.093, -6.303, 21.997], [-3.524, 0.887, 22.189], [-5.159, -9.048, 22.224], [-7.51, 3.689, 22.185], [-5.887, -0.218, 22.187], [-1.933, -3.036, 22.254]]}, "structure_relaxed_in_r2scan": {"lattice_angstrom": [[-7.861, 5.561, 0.0], [-3.93, -11.122, 0.0], [0.149, 0.723, 40.342]], "species": ["V", "V", "V", "V", "V", "V", "V", "V", "V", "V", "V", "V", "V", "V", "V", "V", "V", "V", "V", "V", "P", "P", "P", "Ga", "V", "V", "V", "V", "V", "V", "P", "V", "P", "As", "As", "Ga", "Ga", "Ga", "As", "Ga", "Ga", "Ga", "As", "As", "Ga", "Ga", "Ga", "P", "P", "Ga", "P", "P", "Ga", "P", "Ga", "Ga", "Ga", "Ga", "Ga", "Ga", "Ga", "Ga", "As", "As", "As", "As", "As", "Ga", "P", "Ga", "P", "Ga", "P", "Ga", "P", "Ga", "P", "As", "Ga", "As", "Ga", "As", "Ga", "As", "Ga", "As", "Ga", "Ga", "P", "Ga", "P", "Ga", "P", "Ga", "P", "Ga", "P", "As", "Ga", "As", "Ga", "As", "Ga", "As", "Ga", "As", "Ga", "Ga", "P", "Ga", "P", "Ga", "P", "Ga", "P", "Ga", "P", "As", "Ga", "As", "Ga", "As", "Ga", "As", "Ga", "As", "Ga", "Ga", "P", "Ga", "P", "Ga", "P", "Ga", "P", "Ga", "P", "As", "As", "As", "As", "As", "Ga", "Ga", "Ga", "Ga", "Ga", "Ga", "Ga", "Ga", "Ga", "P", "P", "P", "P", "Ga", "P", "As", "As", "Ga", "As", "Ga", "Ga", "As", "Ga", "Ga", "As", "Ga", "Ga", "Ga", "Ga", "P", "P", "P", "P", "P", "V", "V", "V", "V", "V", "V", "V", "V", "V", "V", "V", "V", "Ga", "V", "V", "V", "V", "V", "V", "V", "V", "V", "V", "V", "V", "V", "V", "V", "V", "V", "V", "V", "V", "V", "V", "V", "V", "V", "V", "V", "V", "V", "V", "V", "V", "V", "V", "V", "V", "V", "V", "V", "V", "V", "V", "V", "V", "V", "V", "V", "V", "V", "V", "V", "V", "V", "V", "V", "V", "V"], "cartesian_positions_angstrom": [[-10.86, -5.504, -17.242], [-5.312, 1.724, -17.236], [-6.027, -3.338, -17.135], [-4.525, -7.214, -16.98], [-8.433, -4.409, -17.029], [-3.621, -2.152, -16.976], [-6.847, -8.29, -17.022], [-7.582, 0.558, -16.939], [-9.89, -0.583, -16.858], [-1.366, -1.023, -16.937], [-8.341, -6.62, -16.092], [-6.777, 3.364, -15.863], [-3.599, -4.529, -15.75], [-5.159, -0.549, -15.746], [-9.124, 2.138, -15.746], [-9.86, -2.911, -15.714], [-5.979, -5.569, -15.736], [-7.428, -1.858, -15.699], [-2.899, 0.584, -15.697], [-4.424, -9.42, -15.663], [-5.084, -2.799, -15.072], [-4.565, 2.332, -15.13], [-10.093, -5.244, -15.035], [-3.731, -6.966, -14.571], [-8.923, -0.322, -14.542], [-0.49, -0.602, -14.611], [-6.55, 1.058, -14.45], [-2.886, -1.951, -14.481], [-6.443, -7.722, -14.453], [-7.817, -4.904, -14.236], [-2.53, -4.252, -13.679], [-5.596, 3.967, -13.722], [-1.725, 1.18, -13.627], [-8.697, -2.684, -13.52], [-8.047, 2.751, -13.555], [-4.224, 0.179, -13.389], [-5.141, -5.007, -13.316], [-6.76, -1.049, -13.061], [-7.679, -6.583, -12.224], [-5.759, 2.149, -11.988], [-7.325, 4.826, -12.081], [-5.668, -2.965, -11.857], [-3.885, -6.873, -11.829], [-3.623, -1.535, -11.727], [-5.809, -8.358, -11.751], [-1.435, -2.488, -11.303], [-9.393, -2.037, -11.22], [-9.776, -4.032, -9.845], [-6.027, 1.168, -9.878], [-7.839, -5.434, -9.933], [-2.044, 1.442, -9.806], [-5.916, -4.073, -9.774], [-8.059, -0.256, -9.943], [-1.922, -4.181, -9.728], [-3.949, -0.002, -9.814], [-3.976, -5.408, -9.834], [-0.023, 0.174, -9.874], [-5.933, 2.679, -7.966], [-9.796, -2.845, -7.788], [-5.902, -8.336, -7.85], [-1.936, -2.818, -7.804], [-5.901, -2.81, -7.783], [-7.903, -6.955, -7.984], [-7.846, 4.216, -7.926], [-3.904, -6.935, -7.892], [-3.915, -1.402, -7.826], [-7.857, -1.391, -7.789], [-7.88, -5.55, -5.941], [-5.894, 1.418, -5.922], [-7.848, 0.073, -5.873], [-9.834, -4.195, -5.864], [-3.927, -5.522, -5.904], [-1.964, 1.404, -5.905], [-3.932, 0.067, -5.891], [-5.905, -4.203, -5.876], [-3.934, -11.083, -5.907], [-1.96, -4.171, -5.866], [-7.861, -6.951, -3.931], [-5.896, 2.732, -3.931], [-7.861, -1.39, -3.931], [-9.826, -2.83, -3.931], [-3.93, -6.951, -3.931], [-5.896, -8.391, -3.931], [-3.93, -1.39, -3.931], [-5.896, -2.83, -3.931], [-7.861, 4.171, -3.931], [-1.965, -2.83, -3.931], [-7.861, -5.512, -1.965], [-5.896, 1.39, -1.965], [-7.861, 0.049, -1.965], [-9.826, -4.171, -1.965], [-3.93, -5.512, -1.965], [-1.965, 1.39, -1.965], [-3.93, 0.049, -1.965], [-5.896, -4.171, -1.965], [-3.93, -11.073, -1.965], [-1.965, -4.171, -1.965], [-7.861, -6.951, 0.0], [-5.896, 2.732, 0.0], [-7.861, -1.39, 0.0], [-9.826, -2.83, 0.0], [-3.93, -6.951, 0.0], [-5.896, -8.391, 0.0], [-3.93, -1.39, 0.0], [-5.896, -2.83, 0.0], [-7.861, 4.171, 0.0], [-1.965, -2.83, 0.0], [-7.861, -5.512, 1.965], [-5.896, 1.39, 1.965], [-7.861, 0.049, 1.965], [-9.826, -4.171, 1.965], [-3.93, -5.512, 1.965], [-1.965, 1.39, 1.965], [-3.93, 0.049, 1.965], [-5.896, -4.171, 1.965], [-3.93, -11.073, 1.965], [-1.965, -4.171, 1.965], [-7.861, -6.951, 3.931], [-5.896, 2.732, 3.931], [-7.861, -1.39, 3.931], [-9.826, -2.83, 3.931], [-3.93, -6.951, 3.931], [-5.896, -8.391, 3.931], [-3.93, -1.39, 3.931], [-5.896, -2.83, 3.931], [-7.861, 4.171, 3.931], [-1.965, -2.83, 3.931], [-7.88, -5.542, 5.928], [-5.912, 1.39, 5.896], [-7.866, 0.041, 5.9], [-9.83, -4.177, 5.892], [-3.939, -5.529, 5.896], [-1.98, 1.393, 5.915], [-3.946, 0.052, 5.885], [-5.914, -4.204, 5.872], [-3.944, -11.073, 5.896], [-1.976, -4.182, 5.889], [-3.985, -1.421, 7.817], [-3.943, -6.973, 7.856], [-7.885, 4.164, 7.858], [-7.847, -1.395, 7.876], [-7.892, -6.983, 7.92], [-5.916, 2.716, 7.871], [-1.999, -2.817, 7.834], [-9.818, -2.825, 7.845], [-5.923, -2.885, 7.827], [-5.927, -8.409, 7.914], [-3.98, 0.021, 9.77], [-7.92, 5.684, 9.763], [-7.899, 0.108, 9.799], [-3.913, -5.538, 9.833], [-5.962, -4.312, 9.746], [-9.82, -4.224, 9.762], [-1.973, -4.161, 9.784], [-5.896, 1.418, 9.877], [-7.909, -5.628, 9.96], [-2.071, 1.359, 9.885], [-3.934, -1.695, 11.513], [-4.068, -7.305, 11.528], [-6.099, -2.76, 11.461], [-7.808, 4.299, 11.744], [-5.783, 2.962, 11.731], [-9.766, -2.871, 11.686], [-7.974, -1.245, 11.82], [-1.792, -2.941, 11.841], [-6.07, -8.795, 12.126], [-7.701, -6.776, 12.167], [-11.517, -5.049, 13.505], [-5.028, -6.452, 13.544], [-8.332, 1.225, 13.642], [-4.294, -1.454, 13.834], [-9.245, -4.121, 13.824], [-5.92, 2.177, 14.021], [-6.638, -2.804, 13.971], [-2.79, -5.485, 14.056], [-2.097, -0.532, 14.232], [-8.385, -1.193, 14.486], [-6.943, -5.11, 14.497], [-10.798, -2.357, 14.629], [-9.183, -6.416, 14.656], [-5.232, -9.052, 14.698], [-7.651, 3.775, 14.785], [-2.182, -2.876, 14.897], [-3.702, 1.151, 14.862], [-4.52, -4.009, 14.826], [-6.147, -0.08, 14.89], [-8.323, -3.507, 15.92], [-10.654, -4.613, 15.924], [-6.792, -7.4, 15.971], [-4.385, -6.316, 15.951], [-7.563, 1.523, 16.064], [-3.607, -1.247, 16.201], [-5.951, -2.389, 16.129], [-5.234, 2.619, 16.213], [-1.189, -0.137, 16.262], [-1.985, -5.17, 16.174], [-4.401, -8.569, 17.111], [-9.904, -1.974, 17.149], [-5.99, -4.778, 17.156], [-8.383, -5.789, 17.147], [-6.74, 4.181, 17.23], [-7.54, -0.864, 17.214], [-5.193, 0.251, 17.294], [-1.246, -2.551, 17.315], [-3.636, -3.661, 17.297], [-2.84, 1.396, 17.253], [-4.329, 2.96, 18.471], [-0.432, 0.194, 18.502], [-6.727, 1.803, 18.519], [-2.801, -0.972, 18.568], [-9.096, 0.669, 18.526], [-7.525, -3.203, 18.42], [-5.162, -2.078, 18.506], [-3.595, -5.988, 18.466], [-9.873, -4.244, 18.373], [-5.917, -7.027, 18.501], [-4.347, 0.568, 19.7], [-8.31, 3.343, 19.71], [-6.749, -0.564, 19.7], [-2.788, -3.367, 19.76], [-9.102, -1.666, 19.675], [-7.491, -5.51, 19.592], [-5.144, -4.444, 19.695], [-3.601, -8.268, 19.62], [-9.859, -6.636, 19.596], [-5.933, -9.387, 19.67], [-4.319, -1.773, 20.934], [-8.274, 0.953, 20.962], [-6.714, -2.884, 20.855], [-2.764, -5.705, 20.989], [-9.094, -3.959, 20.8], [-7.469, -7.873, 20.827], [-5.127, -6.748, 20.925], [-11.479, -5.066, 20.803], [-5.943, 2.076, 20.836], [-1.992, -0.648, 20.944], [-4.277, -4.145, 22.153], [-8.25, -1.39, 22.184], [-6.698, -5.193, 22.057], [-10.646, -2.404, 22.158], [-9.105, -6.317, 21.887], [-3.529, 0.883, 22.13], [-5.154, -9.051, 22.168], [-7.525, 3.662, 22.091], [-5.904, -0.242, 22.129], [-1.942, -3.054, 22.21]]}}], "notes_on_the_results": {"notes": ["in cell 3 the two interfaces together are rich in the semiconductor's anions, as the search could choose among a face's endings and add atoms; a real contact with fewer to draw on could have another barrier", "in 1 of its 4 cells the two crystals have mixed, so the interface isn't abrupt: the barrier there is that of the mixed layer found, and not of the contact's own crystal and face, and the interface energy includes the heat of that reaction, as far as this thin cell and short search let it go", "the search could add or remove atoms at the chemical potentials given, as if from a reservoir, and the interface energy includes what that gained; had the two crystals been their only source, with pure elements left over or the alloy's proportions shifted, the same cells would give 0.42 J/m², or less if those elements reacted in turn"]}, "run_times": ["structure search with the learned potential PET-MAD, 8 runs (109 to 261 atoms): 459 to 1,400 s each on 16 vCPUs (AMD EPYC).", "r²SCAN relaxation in our DFT code, 2 runs (110 to 201 atoms): 193 to 565 s each on 16 vCPUs (AMD EPYC, Intel Xeon).", "r²SCAN single point in our DFT code (201 atoms): 654 s on 60 vCPUs (Intel Xeon).", "r²SCAN relaxation in our DFT code, 2 runs (246 to 261 atoms): 406 to 414 s each on 60 vCPUs (AMD EPYC).", "r²SCAN single point in our DFT code, 2 runs (246 to 261 atoms): 263 to 440 s each on 60 vCPUs (AMD EPYC).", "r²SCAN single point in our DFT code (110 atoms): 143 s on 16 vCPUs (AMD EPYC)."]}